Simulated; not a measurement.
{"material": "amorphous SiO₂/largely crystalline HfO₂ with an oxide layer of 75% Al and 25% Y", "family": "dipole layers between amorphous silica and largely crystalline hafnia", "design": {"dopant": "Al", "codopant": "Y", "share": 25}, "added_cations_1e14_per_cm2": {"Al": 5.44, "Y": 1.81}, "method": "Learned potentials made this structure. NEP89 quenched the two films, and PET-MAD relaxed them, and then, with every mass set to 25 u, melted the middle of the stack at 5000 K, held it at 3200 K for 4.5 ps, cooled it to 1400 K in 9 ps and then to 100 K, and relaxed it. r²SCAN at 500 eV (PAW, Γ point, dipole correction) then relaxed it for up to 12 steps, towards 0.12 eV/Å. Atoms tagged 0 stayed where the potentials put them, and those tagged 2 moved as one body. The undoped stacks' and crystalline oxides' values were calculated beforehand in the DFT code, with the same PAW files. A threshold shift is the vacuum step of a blank, which is the same stack with a layer of HfO₂, less this stack's.", "check_against_measurements": "This method missed its check: for six elements, differences between mean shifts were 0.32 V off, where 0.25 was allowed and predicting no change gives 0.44. That supports a large change's direction, and not its size. The other quantities are unchecked. Measured with Al alone, in other stacks: +40 mV for each 10¹⁴/cm² (Suarez-Segovia et al., IEEE Electron Device Letters), and +0.12 V for 0.56 nm of its oxide (Zheng et al., IEEE Transactions on Electron Devices, 2022). Measured with Y alone, in other stacks: −0.14 V for 0.1 nm of its oxide, and −0.22 V for 0.7 nm (Zheng et al., IEEE Transactions on Electron Devices, 2022).", "limits": "There is no silicon channel, gate metal or fixed charge, and the layer was put at the interface by hand. The potentials have no explicit long-range electrostatics. PET-MAD's energies favour large dipoles more than r²SCAN's do, so it probably exaggerates differences between layers. The slab's free faces can set its gap. The melt's height is fixed by an assumed volume for each oxide, which the added thickness mostly repeats.", "note": "This is one small glass. Its step scatters from glass to glass by 0.6 to 1.2 V, depending on the layer, so only the mean of many is a prediction. A state's shares are as the DFT code divides it among the atoms, and another division would give other shares.", "zero_of_the_shifts": "The blank only adds HfO₂ to HfO₂, which should shift nothing, yet its vacuum step lies 0.26 ± 0.05 V from that of the stack with no layer, for an unknown cause. So the zero of these shifts is unsure by about that much, and those from the blank were mostly more negative than the measured ones. This layer's mean shift is negative from the blank and positive from the stack with no layer, so the calculation doesn't show which way it moves a threshold.", "threshold_shift_of_all_cells_V": {"mean": -0.074, "standard_error": 0.081, "cells": 128, "mean_from_the_stack_with_no_layer": 0.19}, "r2SCAN": {"vacuum_step_hafnia_less_silica_eV": -2.288, "slab_gap_eV": 4.196, "highest_filled_state_shares": {"Si": 0.03, "O": 0.95, "Hf": 0.0, "Al": 0.01, "Y": 0.0}, "lowest_empty_state_shares": {"Si": 0.0, "O": 0.4, "Hf": 0.59, "Al": 0.0, "Y": 0.0}, "threshold_shift_V": 0.594, "largest_force_left_eV_per_angstrom": 0.103, "dopants": {"Al": {"effective_coordination_number": 4.29, "oxygen_bond_angstrom": 1.816, "share_of_its_oxygens_on_Si": 0.57, "share_of_its_oxygens_on_Hf": 0.38}, "Y": {"effective_coordination_number": 5.0, "oxygen_bond_angstrom": 2.246, "share_of_its_oxygens_on_Si": 0.4, "share_of_its_oxygens_on_Hf": 0.4}}, "Si_O_Si_bridges": 41, "oxygens_on_one_Si": 14, "O_O_bonds": 0}, "structure_from_the_learned_potentials": {"cell_angstrom": [10.5, 10.5, 29.0], "elements": "Si O O O O O Si O O O O O Si Si O Si O O O Si O O O Si O Si Si Si O O Si Si O Si Si Si O O O Si Si O Si O O Si O O O O O Si O Si O O O O Si O Si O Si O O O O O O O O O O O O O O O Hf Hf O O O O O Hf Hf Hf Hf O O O O O O O Hf O Hf Hf O Hf O Hf Hf O O O O O Hf O O O O O O Hf O O O Hf O O Hf Hf O Hf O O Hf O Hf Hf O Hf O O O O O O Hf Hf Al Al Al O O Al O Al O Y O O O O O O Y O Al O", "tags": "11011111001111111000010010000111011000100000100000101010101000101110011111122212122121211121221121222221222111211212211212111112221221221112221111111111111111111111", "positions_angstrom": [[0.626, 1.864, 11.637], [1.336, 7.044, 17.806], [5.498, 1.942, 7.912], [5.56, 8.04, 11.99], [10.117, 1.63, 12.855], [3.703, 7.43, 10.222], [2.466, 6.662, 9.568], [3.537, 1.899, 16.402], [8.62, 5.064, 6.813], [3.021, 6.167, 8.119], [1.53, 9.05, 16.348], [7.922, 3.986, 11.276], [4.832, 8.48, 10.648], [6.868, 3.678, 12.446], [6.241, 6.749, 14.07], [5.193, 1.819, 13.697], [7.816, 6.604, 11.867], [2.45, 4.68, 5.91], [6.457, 4.384, 8.142], [3.416, 8.642, 6.374], [3.221, 0.674, 7.552], [8.287, 5.822, 9.364], [1.993, 8.897, 7.17], [6.089, 3.212, 7.09], [6.236, 1.891, 19.938], [8.752, 9.887, 7.435], [2.376, 6.126, 6.604], [6.188, 8.374, 7.925], [5.011, 3.895, 6.087], [3.824, 1.72, 10.04], [1.061, 5.175, 14.782], [3.426, 0.774, 11.309], [9.232, 0.253, 6.135], [8.524, 5.486, 10.934], [1.088, 4.925, 11.736], [0.744, 7.982, 7.696], [3.233, 3.182, 7.905], [9.786, 8.64, 7.607], [1.139, 7.572, 9.233], [7.53, 5.58, 7.929], [8.826, 3.444, 6.714], [0.48, 1.343, 7.753], [0.002, 1.269, 6.193], [3.533, 9.895, 5.343], [2.072, 5.498, 10.597], [3.462, 3.5, 6.306], [7.404, 2.807, 6.242], [4.726, 8.61, 7.307], [8.807, 0.345, 8.754], [3.287, 2.171, 5.399], [5.555, 4.6, 12.409], [3.953, 1.818, 8.454], [1.821, 0.767, 11.5], [2.821, 0.724, 5.946], [2.296, 4.666, 15.726], [9.991, 2.781, 5.786], [4.041, 1.279, 12.712], [9.069, 2.975, 8.256], [6.891, 7.58, 12.797], [6.768, 6.92, 7.507], [9.789, 1.638, 8.813], [0.836, 6.633, 6.766], [0.601, 10.401, 16.182], [7.237, 9.408, 7.261], [4.021, 9.844, 10.916], [10.274, 1.859, 10.286], [1.3, 3.326, 11.782], [3.229, 7.18, 5.693], [1.272, 0.677, 5.432], [10.089, 5.389, 11.33], [7.414, 4.212, 13.943], [5.998, 8.601, 9.512], [1.244, 3.693, 18.026], [9.004, 5.514, 19.83], [8.951, 1.87, 20.052], [10.078, 5.403, 23.607], [2.021, 5.408, 23.647], [7.589, 3.66, 21.839], [2.422, 2.01, 18.226], [0.873, 0.153, 23.227], [0.982, 1.855, 19.79], [10.115, 3.652, 21.65], [2.022, 8.902, 23.647], [6.251, 9.026, 19.444], [4.822, 5.414, 23.588], [10.283, 0.185, 19.502], [3.453, 8.907, 22.112], [10.376, 3.629, 19.561], [2.406, 5.37, 18.317], [3.784, 8.776, 19.928], [4.824, 1.914, 23.59], [1.014, 5.456, 19.795], [10.115, 7.154, 21.651], [4.864, 7.159, 21.63], [1.046, 9.031, 19.351], [5.929, 0.728, 17.695], [8.706, 5.41, 22.135], [3.929, 6.995, 17.932], [8.705, 1.91, 22.134], [0.873, 7.155, 23.229], [7.591, 7.162, 21.839], [6.114, 0.162, 23.222], [4.823, 8.912, 23.586], [2.768, 8.723, 18.009], [0.874, 3.654, 23.229], [2.335, 0.154, 21.829], [4.863, 3.658, 21.634], [0.758, 0.67, 17.627], [3.366, 0.163, 18.301], [6.236, 5.358, 19.804], [6.115, 3.661, 23.222], [8.967, 3.455, 18.146], [4.782, 3.195, 14.466], [7.263, 5.412, 23.651], [3.693, 2.055, 19.897], [2.337, 3.658, 21.832], [10.078, 8.911, 23.606], [7.796, 8.834, 18.092], [6.649, 7.008, 17.967], [2.025, 1.904, 23.646], [7.664, 8.873, 13.328], [6.115, 7.162, 23.219], [6.456, 3.583, 17.972], [0.34, 6.502, 15.306], [5.217, 7.126, 19.556], [7.718, 5.191, 18.199], [3.692, 5.403, 19.959], [3.454, 1.907, 22.115], [7.265, 1.914, 23.657], [7.587, 0.164, 21.84], [5.094, 3.686, 19.527], [7.262, 8.913, 23.652], [3.453, 5.409, 22.114], [5.006, 0.195, 19.528], [2.334, 7.157, 21.827], [8.705, 8.913, 22.133], [9.03, 8.846, 19.984], [8.663, 0.187, 18.142], [3.782, 3.844, 17.883], [4.862, 0.16, 21.633], [10.082, 1.904, 23.603], [10.113, 0.151, 21.648], [10.443, 7.242, 19.528], [7.588, 1.92, 18.46], [3.885, 3.743, 15.969], [8.579, 3.931, 15.24], [10.306, 2.142, 14.486], [10.38, 3.948, 14.736], [7.059, 9.014, 16.267], [0.141, 7.778, 16.434], [4.916, 5.264, 15.725], [5.692, 5.001, 14.154], [6.522, 2.095, 12.747], [7.85, 10.351, 14.786], [9.761, 9.495, 15.857], [9.37, 7.518, 17.75], [4.21, 9.218, 16.472], [8.16, 5.202, 16.303], [1.499, 5.421, 13.229], [5.602, 0.711, 14.841], [5.463, 7.425, 16.083], [8.707, 2.11, 15.292], [4.665, 0.462, 16.41], [0.942, 1.019, 15.112]]}, "structure_after_r2SCAN": {"cell_angstrom": [10.5, 10.5, 29.0], "elements": "Si O O O O O Si O O O O O Si Si O Si O O O Si O O O Si O Si Si Si O O Si Si O Si Si Si O O O Si Si O Si O O Si O O O O O Si O Si O O O O Si O Si O Si O O O O O O O O O O O O O O O Hf Hf O O O O O Hf Hf Hf Hf O O O O O O O Hf O Hf Hf O Hf O Hf Hf O O O O O Hf O O O O O O Hf O O O Hf O O Hf Hf O Hf O O Hf O Hf Hf O Hf O O O O O O Hf Hf Al Al Al O O Al O Al O Y O O O O O O Y O Al O", "tags": "11011111001111111000010010000111011000100000100000101010101000101110011111122212122121211121221121222221222111211212211212111112221221221112221111111111111111111111", "positions_angstrom": [[0.671, 1.832, 11.613], [1.51, 7.047, 17.744], [5.498, 1.942, 7.912], [5.61, 7.93, 11.961], [10.168, 1.6, 12.842], [3.675, 7.515, 10.206], [2.477, 6.682, 9.557], [3.696, 1.871, 16.333], [8.62, 5.064, 6.813], [3.021, 6.167, 8.119], [1.689, 9.04, 16.275], [7.992, 3.968, 11.18], [4.869, 8.478, 10.658], [6.96, 3.657, 12.361], [6.411, 6.722, 14.034], [5.308, 1.809, 13.629], [7.928, 6.588, 11.823], [2.45, 4.68, 5.91], [6.457, 4.384, 8.142], [3.416, 8.642, 6.374], [3.221, 0.674, 7.552], [8.339, 5.834, 9.329], [1.993, 8.897, 7.17], [6.089, 3.212, 7.09], [6.423, 1.887, 19.855], [8.752, 9.887, 7.435], [2.376, 6.126, 6.604], [6.188, 8.374, 7.925], [5.011, 3.895, 6.087], [3.841, 1.706, 10.04], [1.187, 5.133, 14.732], [3.473, 0.784, 11.324], [9.232, 0.253, 6.135], [8.605, 5.467, 10.877], [1.16, 4.892, 11.69], [0.744, 7.982, 7.696], [3.233, 3.182, 7.905], [9.786, 8.64, 7.607], [1.133, 7.565, 9.235], [7.53, 5.58, 7.929], [8.826, 3.444, 6.714], [0.48, 1.343, 7.753], [0.002, 1.269, 6.193], [3.533, 9.895, 5.343], [2.145, 5.489, 10.577], [3.462, 3.5, 6.306], [7.404, 2.807, 6.242], [4.726, 8.61, 7.307], [8.807, 0.345, 8.754], [3.287, 2.171, 5.399], [5.661, 4.593, 12.374], [3.953, 1.818, 8.454], [1.865, 0.732, 11.497], [2.821, 0.724, 5.946], [2.434, 4.611, 15.644], [9.991, 2.781, 5.786], [4.062, 1.361, 12.717], [9.069, 2.975, 8.256], [6.986, 7.551, 12.731], [6.768, 6.92, 7.507], [9.789, 1.638, 8.813], [0.836, 6.633, 6.766], [0.759, 10.384, 16.101], [7.237, 9.408, 7.261], [4.148, 9.869, 11.026], [10.3, 1.838, 10.282], [1.358, 3.291, 11.749], [3.229, 7.18, 5.693], [1.272, 0.677, 5.432], [10.162, 5.351, 11.29], [7.554, 4.161, 13.853], [6.014, 8.605, 9.512], [1.424, 3.692, 17.973], [9.183, 5.524, 19.751], [9.127, 1.888, 19.962], [10.263, 5.412, 23.526], [2.206, 5.418, 23.566], [7.774, 3.67, 21.758], [2.596, 2.001, 18.155], [1.058, 0.163, 23.146], [1.157, 1.85, 19.712], [10.3, 3.662, 21.569], [2.207, 8.912, 23.566], [6.424, 9.04, 19.359], [5.007, 5.424, 23.507], [10.456, 0.188, 19.418], [3.638, 8.917, 22.031], [10.552, 3.634, 19.479], [2.582, 5.373, 18.254], [3.961, 8.76, 19.85], [5.009, 1.924, 23.509], [1.201, 5.464, 19.73], [10.3, 7.164, 21.57], [5.048, 7.169, 21.549], [1.21, 9.039, 19.278], [6.085, 0.742, 17.61], [8.891, 5.42, 22.054], [4.105, 6.988, 17.855], [8.89, 1.92, 22.053], [1.058, 7.165, 23.148], [7.776, 7.172, 21.758], [6.298, 0.172, 23.141], [5.007, 8.921, 23.505], [2.95, 8.723, 17.93], [1.059, 3.664, 23.148], [2.52, 0.164, 21.748], [5.047, 3.667, 21.553], [0.915, 0.662, 17.542], [3.511, 0.159, 18.28], [6.416, 5.36, 19.721], [6.3, 3.671, 23.141], [9.149, 3.473, 18.057], [4.979, 3.178, 14.45], [7.447, 5.422, 23.57], [3.872, 2.073, 19.821], [2.522, 3.667, 21.751], [10.263, 8.92, 23.525], [7.97, 8.83, 18.008], [6.828, 7.019, 17.903], [2.209, 1.913, 23.565], [7.738, 8.876, 13.224], [6.3, 7.172, 23.138], [6.628, 3.584, 17.899], [0.489, 6.458, 15.283], [5.395, 7.131, 19.477], [7.885, 5.192, 18.122], [3.878, 5.403, 19.883], [3.639, 1.917, 22.034], [7.45, 1.923, 23.576], [7.772, 0.173, 21.759], [5.274, 3.684, 19.446], [7.447, 8.923, 23.571], [3.638, 5.419, 22.033], [5.186, 0.202, 19.446], [2.519, 7.167, 21.746], [8.89, 8.923, 22.052], [9.197, 8.841, 19.906], [8.831, 0.185, 18.067], [3.954, 3.836, 17.802], [5.046, 0.17, 21.552], [10.267, 1.914, 23.522], [10.298, 0.16, 21.566], [10.618, 7.246, 19.453], [7.77, 1.923, 18.367], [4.035, 3.732, 15.901], [8.693, 3.915, 15.175], [10.42, 2.122, 14.458], [10.501, 3.919, 14.71], [7.211, 9.02, 16.192], [0.313, 7.764, 16.372], [5.038, 5.271, 15.66], [5.845, 4.983, 14.108], [6.599, 2.074, 12.636], [7.999, 10.326, 14.686], [9.92, 9.476, 15.778], [9.545, 7.51, 17.672], [4.372, 9.228, 16.429], [8.242, 5.201, 16.205], [1.584, 5.393, 13.178], [5.75, 0.674, 14.737], [5.626, 7.419, 16.012], [8.824, 2.093, 15.276], [4.845, 0.462, 16.316], [1.093, 1.007, 15.034]]}, "run_times": ["melt and quench of 2 cells with the learned potential PET-MAD, 64 runs (164 atoms): 2,008 to 5,995 s each on 4 vCPUs (AMD EPYC, Intel Xeon).", "r²SCAN relaxation, 128 runs (164 atoms): 88 to 833 s each on 16 vCPUs (AMD EPYC, Intel Xeon).", "HSE06 single point, 4 runs (164 atoms): 411 to 614 s each on 16 vCPUs (AMD EPYC)."]}